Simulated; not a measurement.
{"formula": "La3Ir2Cu3", "space_group": "Cmcm", "property": "electric field gradients and quadrupole couplings", "method": {"name": "r²SCAN", "program": "dft", "known_error": "These runs use's own PAW data, which differ from the ground state's."}, "notes": ["The gradients are for atoms at rest. Vzz is the tensor's principal value of largest size. A coupling is the size of eQVzz/h, for the isotope's tabulated quadrupole moment Q (Stone, IAEA, INDC(NDS)-0833, 2021). A site's number counts its element's sites in the structure's order.", "Spin–orbit coupling is left out, which can move the gradients at and beside Ir. In our tests it moved some heavy elements' by next to nothing, and Bi's in Bi₂Se₃ by over half."], "caution": "Some of these results are doubtful; see the notes after them.", "values": {"sites": {"La1": {"Vzz_1e21_V_per_m2": -6.85, "asymmetry": 0.85, "isotope": "139La", "quadrupole_coupling_size_MHz": 34.1, "highest_NQR_line_MHz": 6.75}, "La2": {"Vzz_1e21_V_per_m2": -8.01, "asymmetry": 0.23, "isotope": "139La", "quadrupole_coupling_size_MHz": 39.9, "highest_NQR_line_MHz": 8.5}, "Ir": {"Vzz_1e21_V_per_m2": 25.1, "asymmetry": 0.82, "Vzz_axis": "at 89° to its shortest bond (to Cu)", "isotope": "191Ir", "quadrupole_coupling_size_MHz": 494, "highest_NQR_line_MHz": 273}, "Cu1": {"Vzz_1e21_V_per_m2": -7.32, "asymmetry": 0.04, "isotope": "63Cu", "quadrupole_coupling_size_MHz": 38.9, "highest_NQR_line_MHz": 19.5}, "Cu2": {"Vzz_1e21_V_per_m2": 6.9, "asymmetry": 0.25, "isotope": "63Cu", "quadrupole_coupling_size_MHz": 36.7, "highest_NQR_line_MHz": 18.5}}}, "structure": {"cell": {"a": 4.202, "b": 10.749, "c": 15.848}, "sites": [["La", "4c", 0, 0.0932, 0.25], ["La", "8f", 0, 0.3618, 0.0842], ["Ir", "8f", 0, 0.3331, 0.6187], ["Cu", "4c", 0, 0.8009, 0.25], ["Cu", "8f", 0, 0.0754, 0.0558]], "relaxed_in": "r²SCAN", "starting_structure": "a calculated one from the Alexandria database"}, "ground_state": {"method": "r²SCAN", "program": "dft", "energy_above_hull_meV_per_atom": 49, "magnetic_order": "none"}, "notes_on_the_results": {"notes": ["By Löwdin's projections in the DFT code, Ir's d orbitals hold 8.25 electrons, and dxy + dx²−y² − (dxz + dyz)/2 − dz² is −0.02, with z along the axis of Vzz. These counts move charge from anions to cations, so they compare only between sites with like neighbours, and to about 0.03 electron. A positive imbalance makes Vzz more positive, but uneven p orbitals, which aren't counted, often outweigh it.", "The gradient at Ir is less sure than the known error says.", "At La1, La2, Cu1 and Cu2, a coarser mesh of k-points may change the gradient by up to a quarter, or by 0.04 × 10²¹ V/m² where it is small.", "Where the asymmetry is near 1, Vzz's sign and axis say little."]}, "run_times": {"this_property": ["r²SCAN single point with electric field gradients (16 atoms, 576 k-points): 6.8 min on 4 vCPUs (Intel Xeon).", "r²SCAN single point with electric field gradients on a coarser k-mesh as a check (16 atoms, 288 k-points): 2.3 min on 4 vCPUs (Intel Xeon).", "r²SCAN single point (16 atoms, 288 k-points): 23 s on 16 vCPUs (AMD EPYC).", "Together these used 42 vCPU-minutes."]}}